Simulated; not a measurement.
{"formula": "Ni8AlGe2", "space_group": "Immm", "property": "optical response and colour of a metal", "method": {"name": "r²SCAN", "program": "dft", "known_error": "In our tests on 21 metals, its reflectance near 633 nm missed the measured one by 4 percentage points in the median, but by 19 to 28 in copper, TiN and AuAl₂, and in an earlier test by 38 in VN."}, "notes": ["The spectrum is that of independent particles, without local fields or spin–orbit coupling. The free electrons' damping isn't calculated, but taken as 0.1 eV. The transitions between bands are smeared by 0.1 eV, and their lifetimes, which would smooth peaks and dips, are left out.", "A reflectance is a flat surface's at normal incidence, and the colour is that of its mirror reflection in daylight. They and ε are means over polarisations. The film is free-standing and has that mean ε, and the sunlight is AM1.5G. The sphere is far smaller than the wavelength, and a value for a range is a mean over photon energy.", "The lowest plasmon is taken as the first energy at which ε₁ rises through zero with an ε₂ under 2, or under 5 if that zero is sharp. The strongest peak of energy loss can lie far higher. Over 8 eV ε₁ often grazes zero, so the plasmon can be many eV wide, and another zero could have counted. Its energy hasn't been tested against measurement."], "values": {"unscreened_plasma_energy_of_free_electrons_eV": 3.84, "least_unscreened_plasma_energy_over_polarisations_eV": 3.27, "polarisation_of_plasmon_and_onset": "along b", "lowest_plasmon_eV": 18.09, "interband_onset_eV": null, "reflectance_percent": {"450 nm": 48, "550 nm": 61, "633 nm": 66, "650 nm": 67}, "permittivity_at_633_nm": {"ε1": -11, "ε2": 17}, "interband_ε2": {"0.5 eV": 66, "0.75 eV": 61, "1 eV": 54, "1.25 eV": 40, "1.5 eV": 31, "2 eV": 16, "3 eV": 9.0, "5 eV": 7.7}, "plasmonic_quality_−ε1/ε2_at_633_nm": 0.65, "colour_CIELAB": {"L*": 82, "a*": 1, "b*": 12, "C*": 12}, "sunlight_absorbed_by_an_opaque_piece_percent": 36, "daylight_through_a_10_nm_film_percent": 31, "width_of_hyperbolic_range_eV": 0.0, "absorption_of_a_small_sphere_in_water_um2_per_um3": {"400 to 700 nm": 22, "700 to 1350 nm": 3.9}, "mean_interband_ε2_from_800_to_2500_nm": 50}, "structure": {"cell": {"a": 3.662, "b": 6.38, "c": 10.876}, "sites": [["Ni", "4g", 0, 0.2854, 0], ["Ni", "4i", 0, 0, 0.153], ["Ni", "8l", 0, 0.2325, 0.3364], ["Al", "2b", 0, 0.5, 0.5], ["Ge", "4j", 0.5, 0, 0.3208]], "relaxed_in": "r²SCAN", "starting_structure": "a calculated one from the Alexandria database"}, "ground_state": {"method": "r²SCAN", "program": "dft", "energy_above_hull_meV_per_atom": 48, "magnetic_order": "none"}, "notes_on_the_results": {"notes": ["The free electrons' plasma energy is 3.84 eV (3.3 along a, 4.8 along b and 3.3 along c). The plasmon is given for light polarised along b, where the crystal conducts best. That polarisation's ε₁ first rises through zero at 3.70 eV, but with an ε₂ of 8.1 that is too damped to count as a plasmon. The lowest zero that is sharp, or has little loss, is the plasmon at 18.09 eV.", "For light polarised along b, the ε₂ of the transitions between bands is already over 1 at 0.3 eV, the lowest energy that is looked at, so no onset is given. A clear window, in which it stays under 1 just above the plasmon, is looked for only where the plasmon lies under 5 eV.", "At 633 nm, depending on the polarisation, it reflects 64% along a, 68% along b and 68% along c, a contrast of 4 points.", "The absorption of a small sphere of it in water has no strong, clear peak between 0.5 and 5 eV, but rises to 49 μm² per μm³ by 5 eV. The sphere's plasmon needs ε₁ near −3.5 and a small ε₂.", "From 0.37 eV to 0.95 eV, ε₁ is negative for one polarisation and positive for another, and that is the widest of several such stretches. But to count as hyperbolic it has to be larger in size than ε₂ in both, and no such range is 0.05 eV wide. Within that stretch it comes nearest at 0.72 eV, where ε is 15 + 67i along a, −27 + 62i along b and 6.7 + 66i along c."]}, "run_times": {"this_property": ["r²SCAN single point with independent-particle optics (11 atoms, 480 k-points, 240-point k-mesh for the optics, 171 bands, k·p interpolation between the k-points): 2.4 min on 4 vCPUs (AMD EPYC)."]}}